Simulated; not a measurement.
{"formula": "Ti5CN4", "space_group": "R-3m", "property": "phonon-limited electrical resistivity", "method": {"name": "Harmonic phonons and their coupling to the electrons by linear response in r²SCAN, without spin–orbit coupling, and then the Boltzmann equation, whose result our own script scales to the converged plasma energy", "program": "dft", "known_error": "In our tests it gave 0.35 to 1.6 times the measured resistivities of 37 compounds, and typically 0.85 times."}, "notes": ["The mesh of phonons stands for a supercell 12 Å wide. The electrons' smearing of 0.4 eV, with which the phonons were calculated, can hide a weak charge-density wave. For the sums over the Fermi surface, the phonons and their coupling were interpolated onto a much denser mesh.", "The resistivity that is given without an axis is the inverse of the conductivity's mean over directions, the mean free path is a mean too, and the plasma energy a root mean square.", "In our tests on 20 superconductors, λ in r²SCAN was typically 1.5 times the value inferred from experiment."], "caution": "Some of these results are doubtful; see the notes after them.", "values": {"resistivity_300K_microohm_cm": 19, "resistivity_by_axis_300K_microohm_cm": {"a": 19, "c": 20}, "resistivity_rise_300K_percent_per_K": 0.45, "resistivity_77K_microohm_cm": 1.3, "resistivity_of_8nm_wire_along_best_of_three_axes_300K_microohm_cm": 28, "current_weighted_mean_free_path_300K_nm": 4.3, "drude_lifetime_300K_fs": 6.1, "electronic_thermal_conductivity_by_wiedemann_franz_300K_W_per_m_K": 38, "plasma_energy_eV": 6.5, "plasma_energy_by_axis_eV": {"a": 6.7, "c": 6.1}, "root_mean_square_fermi_speed_1e6_m_per_s": 0.64, "states_of_both_spins_at_fermi_level_per_eV_per_atom": 0.38, "electron_phonon_coupling_lambda": 0.65, "transport_electron_phonon_coupling": 0.85, "phonon_energy_below_which_half_of_the_transport_coupling_lies_meV": 31, "phonon_energy_below_which_half_of_the_resistivity_at_77K_lies_meV": 24}, "structure": {"cell": {"a": 3.007, "c": 36.798}, "sites": [["Ti", "3a", 0, 0, 0], ["Ti", "6c", 0, 0, 0.1998], ["Ti", "6c", 0, 0, 0.3994], ["C", "3b", 0, 0, 0.5], ["N", "6c", 0, 0, 0.0988], ["N", "6c", 0, 0, 0.3001]], "relaxed_in": "r²SCAN", "starting_structure": "a calculated one from the Materials Project"}, "ground_state": {"method": "r²SCAN", "program": "dft", "energy_above_hull_meV_per_atom": 11, "magnetic_order": "none"}, "notes_on_the_results": {"notes": ["In μΩ cm, the resistivity is 1207 times the transport coupling, λ_tr, over the square of the plasma energy in eV, times 0.82 for how fully 300 K excites the phonons, and times 0.96 for the rest: the current favours the states that scatter least, and the bands change within kT of the Fermi level. The rise with temperature and the value at 77 K are by Ziman's formula, which at 77 K lay 10 to 80% above the full Boltzmann equation in our tests.", "The wire is a square one along a, the best of three directions at right angles, whose walls scatter every electron diffusely. Wires in other directions may differ: in our two tests on cubic metals, they gave up to 7% more in NiAl, and about twice as much in ReO₃.", "The mean free path isn't scaled to the converged plasma energy, and its convergence with the mesh for the Fermi surface wasn't checked. With an eighth of the points on the mesh for the Fermi surface, the resistivity comes out 3% lower, and changes by up to 3% along single directions, and the wire's differs by 1%. The full mesh's density of states is within 3% of the converged one. The phonons' own mesh wasn't refined. At q = (0, 0, 1.5) and q = (0.5, 0, 0.5) in the reciprocal axes of the cell that is given, where a distortion would double the primitive cell, the phonons are merely interpolated, so an instability there could be missed."]}, "run_times": {"this_property": ["r²SCAN single point, 2 runs (10 atoms): 3 s (121 k-points) and 9 s (1,024 k-points) on 4 vCPUs (Intel Xeon 6975P-C).", "r²SCAN relaxation (10 atoms, 400 k-points, 4 steps): 11 s on 4 vCPUs (Intel Xeon 6975P-C).", "r²SCAN DFPT electron–phonon coupling with its ground state, Boltzmann resistivity and Eliashberg equations (10 atoms, 432 k-points, 16-point q-mesh, 8,192-point fine k- and q-mesh): 36 min on 60 vCPUs (Intel Xeon).", "Together these used 36 vCPU-hours."]}}